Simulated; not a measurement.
{"material": "amorphous SiO₂/largely crystalline HfO₂ with an oxide layer of 50% Nb and 50% Tm", "family": "dipole layers between amorphous silica and largely crystalline hafnia", "design": {"dopant": "Tm", "codopant": "Nb", "share": 50}, "added_cations_1e14_per_cm2": {"Nb": 3.63, "Tm": 3.63}, "method": "Learned potentials made this structure. NEP89 quenched the two films, and PET-MAD relaxed them, and then, with every mass set to 25 u, melted the middle of the stack at 5000 K, held it at 3200 K for 4.5 ps, cooled it to 1400 K in 9 ps and then to 100 K, and relaxed it. r²SCAN in our DFT code at 500 eV (PAW, Γ point, dipole correction) then relaxed it for up to 12 steps, towards 0.12 eV/Å. Atoms tagged 0 stayed where the potentials put them, and those tagged 2 moved as one body. The undoped stacks' and crystalline oxides' values were calculated beforehand in our DFT code, with the same PAW files. A threshold shift is the vacuum step of a blank, which is the same stack with a layer of HfO₂, less this stack's. The learned potential is poor for open 4f shells, so it melted Lu in place of Tm, and only the DFT relaxation tells the two apart. There Tm is trivalent, with its 4f electrons held in the core, so their levels are left out of the gap.", "check_against_measurements": "This method missed its check: for six elements, differences between mean shifts were 0.32 V off, where 0.25 was allowed and predicting no change gives 0.44. That supports a large change's direction, and not its size. The other quantities are unchecked. No measured shift was compared for Nb. No measured shift was compared for Tm.", "limits": "There is no silicon channel, gate metal or fixed charge, and the layer was put at the interface by hand. The potentials have no explicit long-range electrostatics. PET-MAD's energies favour large dipoles more than r²SCAN's do, so it probably exaggerates differences between layers. The slab's free faces can set its gap. The melt's height is fixed by an assumed volume for each oxide, which the added thickness mostly repeats.", "note": "This is one small glass. Its step scatters from glass to glass by 0.6 to 1.2 V, depending on the layer, so only the mean of many is a prediction. A state's shares are as our DFT code divides it among the atoms, and another division would give other shares.", "caution": "Some of these results are doubtful; see the notes after them.", "zero_of_the_shifts": "The blank only adds HfO₂ to HfO₂, which should shift nothing, yet its vacuum step lies 0.26 ± 0.05 V from that of the stack with no layer, for an unknown cause. So the zero of these shifts is unsure by about that much, and those from the blank were mostly more negative than the measured ones. This layer's mean shift is negative from the blank and positive from the stack with no layer, so the calculation doesn't show which way it moves a threshold.", "threshold_shift_of_all_cells_V": {"mean": -0.153, "standard_error": 0.073, "cells": 128, "mean_from_the_stack_with_no_layer": 0.112}, "r2SCAN": {"vacuum_step_hafnia_less_silica_eV": -0.831, "slab_gap_eV": 3.075, "highest_filled_state_shares": {"O": 0.95, "Si": 0.0, "Hf": 0.05, "Tm": 0.0, "Nb": 0.0}, "lowest_empty_state_shares": {"O": 0.31, "Si": 0.0, "Hf": 0.07, "Tm": 0.0, "Nb": 0.62}, "threshold_shift_V": -1.113, "largest_force_left_eV_per_angstrom": 0.112, "dopants": {"Nb": {"effective_coordination_number": 4.83, "oxygen_bond_angstrom": 1.944, "share_of_its_oxygens_on_Si": 0.05, "share_of_its_oxygens_on_Hf": 0.79}, "Tm": {"effective_coordination_number": 4.89, "oxygen_bond_angstrom": 2.2, "share_of_its_oxygens_on_Si": 0.56, "share_of_its_oxygens_on_Hf": 0.5}}, "Si_O_Si_bridges": 42, "oxygens_on_one_Si": 12, "O_O_bonds": 0}, "structure_from_the_learned_potentials": {"cell_angstrom": [10.5, 10.5, 30.0], "elements": "O O O O O Si Si O Si Si Si Si O O O O O O Si O O O Si O Si Si O Si Si O O O O O O Si O O O O Si O O O O Si Si Si O O O Si Si Si O O O O O O O Si O O O Si O O Si Si O O Hf Hf O Hf Hf O Hf O O O O O Hf O O O O Hf O O Hf Hf Hf Hf Hf O Hf O O Hf Hf O O O O O O O O Hf O O Hf O Hf O O O O O Hf O O Hf O O O O O Hf O O O O Hf O Hf O O O Hf O O O Tm Nb O O O Tm O Nb O O O Tm O Tm Nb Nb O O O O O O", "tags": "111000101010110100111100010011000101110011101011010100111101110001110000212121122211121111122121111122212111222222222221211111122122211121121222111111111111111111111111", "positions_angstrom": [[7.328, 0.615, 10.153], [1.004, 7.949, 9.663], [7.946, 8.338, 12.149], [3.056, 2.138, 5.528], [9.836, 2.84, 7.821], [6.588, 8.017, 8.778], [9.288, 9.244, 12.155], [6.633, 6.939, 7.574], [2.591, 8.201, 9.453], [5.746, 5.693, 7.086], [4.285, 2.402, 12.858], [9.728, 3.36, 6.267], [9.509, 9.749, 10.624], [1.313, 2.102, 18.467], [7.892, 8.933, 8.623], [2.267, 0.032, 11.138], [4.562, 0.267, 6.696], [6.863, 2.815, 7.761], [7.752, 6.985, 11.256], [3.058, 2.431, 11.716], [4.776, 3.767, 13.635], [6.545, 7.282, 10.213], [1.737, 2.535, 6.362], [1.404, 1.349, 7.438], [3.181, 6.99, 6.941], [0.215, 6.572, 10.043], [0.522, 5.616, 8.77], [4.098, 9.515, 7.562], [9.664, 1.612, 12.912], [3.717, 9.506, 13.019], [2.936, 9.624, 8.714], [5.341, 8.984, 8.451], [10.031, 4.957, 6.392], [9.112, 0.089, 13.032], [1.696, 6.51, 6.54], [1.712, 1.535, 11.261], [3.396, 8.228, 10.849], [2.229, 7.285, 13.548], [3.284, 7.019, 8.576], [5.412, 4.876, 8.447], [3.632, 9.723, 11.426], [0.79, 1.793, 9.913], [7.478, 5.762, 12.264], [1.871, 3.975, 7.13], [1.095, 2.068, 15.796], [6.883, 3.196, 6.166], [0.802, 6.899, 12.933], [1.873, 2.696, 17.035], [3.531, 8.483, 6.439], [1.913, 4.357, 17.058], [0.426, 2.668, 5.406], [3.602, 8.126, 13.918], [5.512, 3.273, 8.561], [0.095, 1.511, 8.394], [9.119, 6.707, 10.35], [5.692, 1.738, 12.296], [10.494, 8.285, 12.653], [0.814, 6.063, 11.496], [6.562, 4.777, 6.037], [4.875, 10.468, 10.718], [6.644, 2.201, 16.046], [8.499, 10.198, 9.437], [9.449, 0.382, 8.296], [4.343, 6.039, 6.361], [8.344, 2.953, 5.559], [5.934, 1.201, 10.778], [5.56, 2.577, 9.993], [4.833, 7.168, 13.809], [0.892, 5.282, 7.232], [4.426, 1.811, 6.319], [4.299, 2.592, 7.742], [5.72, 2.302, 5.471], [7.372, 1.818, 24.164], [0.43, 2.975, 20.377], [2.119, 0.674, 24.583], [0.293, 8.313, 20.5], [3.871, 1.825, 24.163], [5.844, 9.458, 21.005], [8.785, 0.24, 18.678], [2.116, 5.928, 24.591], [0.369, 3.078, 22.585], [9.119, 8.368, 24.533], [2.083, 9.875, 17.284], [0.049, 5.841, 13.964], [3.881, 2.788, 20.553], [5.624, 0.674, 24.587], [5.657, 4.197, 20.882], [5.638, 1.683, 20.918], [2.044, 1.74, 20.784], [7.379, 2.786, 20.457], [9.062, 1.462, 17.122], [0.367, 5.603, 22.777], [3.867, 7.078, 24.161], [2.248, 0.231, 19.267], [9.12, 9.736, 23.054], [4.868, 2.977, 15.624], [7.366, 8.119, 20.517], [3.935, 1.338, 19.138], [8.969, 5.372, 18.898], [9.006, 9.468, 20.876], [9.117, 5.926, 24.594], [0.368, 1.821, 24.164], [5.62, 9.739, 23.058], [7.095, 1.362, 18.941], [5.619, 5.93, 24.59], [7.213, 9.316, 18.858], [8.881, 9.271, 16.954], [9.724, 6.913, 17.362], [7.372, 0.353, 22.766], [5.618, 3.116, 24.538], [9.12, 3.113, 24.546], [2.118, 9.742, 23.055], [2.116, 8.369, 24.527], [0.368, 8.329, 22.574], [7.37, 7.075, 24.163], [0.368, 0.356, 22.768], [9.119, 4.485, 23.072], [7.378, 3.076, 22.585], [5.615, 8.37, 24.533], [1.852, 9.588, 20.864], [3.87, 8.33, 22.575], [9.006, 2.674, 11.919], [2.288, 5.372, 18.981], [7.174, 6.551, 18.29], [5.666, 8.39, 16.827], [5.556, 0.152, 19.503], [1.708, 7.236, 16.858], [7.374, 8.325, 22.577], [3.868, 5.602, 22.778], [2.202, 4.324, 20.8], [3.872, 0.356, 22.771], [5.619, 4.49, 23.068], [2.121, 3.116, 24.538], [3.415, 8.868, 15.358], [4.06, 6.496, 18.344], [0.542, 9.4, 15.309], [0.367, 7.077, 24.16], [0.164, 9.647, 18.818], [3.674, 8.238, 17.31], [9.118, 0.669, 24.584], [9.342, 1.719, 20.067], [7.371, 5.602, 22.777], [2.116, 4.489, 23.067], [3.871, 3.078, 22.581], [5.244, 4.78, 16.119], [9.208, 4.288, 16.905], [2.267, 0.397, 15.221], [7.459, 7.897, 16.918], [0.782, 1.544, 12.614], [4.042, 4.162, 19.021], [5.856, 6.693, 20.464], [6.108, 5.644, 14.337], [1.535, 7.038, 19.68], [5.599, 5.416, 19.202], [0.331, 4.611, 19.051], [9.457, 2.335, 14.374], [7.216, 4.199, 18.938], [8.967, 4.458, 13.012], [7.746, 4.203, 14.609], [0.339, 5.558, 16.139], [0.387, 8.72, 16.949], [8.436, 2.79, 15.951], [7.556, 7.0, 15.379], [3.403, 2.152, 16.735], [9.102, 6.96, 20.171], [3.805, 1.574, 14.18], [3.964, 9.416, 18.872], [9.043, 4.179, 20.824]]}, "structure_after_r2SCAN": {"cell_angstrom": [10.5, 10.5, 30.0], "elements": "O O O O O Si Si O Si Si Si Si O O O O O O Si O O O Si O Si Si O Si Si O O O O O O Si O O O O Si O O O O Si Si Si O O O Si Si Si O O O O O O O Si O O O Si O O Si Si O O Hf Hf O Hf Hf O Hf O O O O O Hf O O O O Hf O O Hf Hf Hf Hf Hf O Hf O O Hf Hf O O O O O O O O Hf O O Hf O Hf O O O O O Hf O O Hf O O O O O Hf O O O O Hf O Hf O O O Hf O O O Tm Nb O O O Tm O Nb O O O Tm O Tm Nb Nb O O O O O O", "tags": "111000101010110100111100010011000101110011101011010100111101110001110000212121122211121111122121111122212111222222222221211111122122211121121222111111111111111111111111", "positions_angstrom": [[7.307, 0.602, 10.137], [1.0, 7.966, 9.636], [7.962, 8.345, 12.118], [3.056, 2.138, 5.528], [9.836, 2.84, 7.821], [6.588, 8.017, 8.778], [9.297, 9.258, 12.131], [6.633, 6.939, 7.574], [2.589, 8.204, 9.447], [5.746, 5.693, 7.086], [4.278, 2.458, 12.798], [9.728, 3.36, 6.267], [9.514, 9.774, 10.608], [1.269, 2.242, 18.378], [7.892, 8.933, 8.623], [2.222, 0.059, 11.067], [4.562, 0.267, 6.696], [6.863, 2.815, 7.761], [7.758, 7.002, 11.221], [3.043, 2.456, 11.661], [4.789, 3.85, 13.495], [6.53, 7.29, 10.208], [1.737, 2.535, 6.362], [1.404, 1.349, 7.438], [3.181, 6.99, 6.941], [0.211, 6.594, 10.016], [0.522, 5.616, 8.77], [4.098, 9.515, 7.562], [9.651, 1.61, 12.884], [3.617, 9.608, 12.992], [2.936, 9.624, 8.714], [5.341, 8.984, 8.451], [10.031, 4.957, 6.392], [9.111, 0.082, 13.03], [1.696, 6.51, 6.54], [1.693, 1.563, 11.235], [3.371, 8.254, 10.85], [2.248, 7.298, 13.482], [3.284, 7.019, 8.576], [5.412, 4.876, 8.447], [3.587, 9.767, 11.392], [0.765, 1.84, 9.901], [7.496, 5.761, 12.195], [1.871, 3.975, 7.13], [1.106, 2.161, 15.704], [6.883, 3.196, 6.166], [0.815, 6.923, 12.887], [1.854, 2.815, 16.95], [3.531, 8.483, 6.439], [1.859, 4.473, 16.979], [0.426, 2.668, 5.406], [3.592, 8.19, 13.847], [5.512, 3.273, 8.561], [0.095, 1.511, 8.394], [9.115, 6.738, 10.299], [5.671, 1.718, 12.284], [10.525, 8.311, 12.585], [0.807, 6.068, 11.459], [6.562, 4.777, 6.037], [4.844, 10.485, 10.681], [6.603, 2.361, 15.98], [8.492, 10.206, 9.429], [9.449, 0.382, 8.296], [4.343, 6.039, 6.361], [8.344, 2.953, 5.559], [5.922, 1.198, 10.765], [5.564, 2.588, 9.994], [4.866, 7.307, 13.641], [0.892, 5.282, 7.232], [4.426, 1.811, 6.319], [4.299, 2.592, 7.742], [5.72, 2.302, 5.471], [7.295, 1.962, 24.086], [0.369, 3.12, 20.295], [2.042, 0.818, 24.505], [0.227, 8.453, 20.428], [3.794, 1.968, 24.085], [5.778, 9.61, 20.922], [8.725, 0.372, 18.616], [2.039, 6.072, 24.513], [0.291, 3.222, 22.507], [9.042, 8.512, 24.455], [2.019, 10.004, 17.181], [0.039, 5.894, 13.904], [3.805, 2.923, 20.48], [5.546, 0.818, 24.509], [5.587, 4.341, 20.808], [5.569, 1.826, 20.83], [1.962, 1.876, 20.706], [7.313, 2.914, 20.384], [9.028, 1.591, 17.051], [0.289, 5.747, 22.698], [3.789, 7.222, 24.083], [2.181, 0.367, 19.183], [9.042, 9.879, 22.976], [4.82, 3.111, 15.536], [7.304, 8.284, 20.45], [3.863, 1.474, 19.078], [8.889, 5.504, 18.838], [8.941, 9.627, 20.793], [9.039, 6.07, 24.516], [0.291, 1.965, 24.086], [5.543, 9.883, 22.98], [7.042, 1.494, 18.873], [5.541, 6.074, 24.512], [7.159, 9.439, 18.769], [8.821, 9.413, 16.872], [9.626, 7.057, 17.277], [7.294, 0.497, 22.688], [5.541, 3.26, 24.46], [9.042, 3.256, 24.468], [2.041, 9.886, 22.977], [2.038, 8.513, 24.449], [0.291, 8.473, 22.496], [7.292, 7.219, 24.085], [0.291, 0.5, 22.69], [9.041, 4.629, 22.994], [7.301, 3.22, 22.507], [5.538, 8.514, 24.455], [1.774, 9.733, 20.783], [3.792, 8.474, 22.497], [9.005, 2.622, 11.834], [2.219, 5.507, 18.906], [7.093, 6.641, 18.16], [5.596, 8.543, 16.78], [5.488, 0.296, 19.422], [1.628, 7.341, 16.819], [7.296, 8.469, 22.499], [3.791, 5.746, 22.7], [2.123, 4.461, 20.72], [3.795, 0.5, 22.693], [5.542, 4.634, 22.99], [2.043, 3.259, 24.46], [3.372, 8.895, 15.294], [3.994, 6.627, 18.286], [0.49, 9.469, 15.215], [0.29, 7.221, 24.082], [0.11, 9.772, 18.73], [3.606, 8.355, 17.266], [9.04, 0.813, 24.506], [9.282, 1.871, 19.982], [7.294, 5.746, 22.699], [2.039, 4.632, 22.989], [3.793, 3.222, 22.503], [5.167, 4.932, 15.952], [9.15, 4.396, 16.849], [2.212, 0.444, 15.11], [7.39, 8.031, 16.834], [0.779, 1.545, 12.601], [3.981, 4.297, 18.954], [5.819, 6.839, 20.386], [6.116, 5.744, 14.202], [1.46, 7.17, 19.615], [5.538, 5.55, 19.149], [0.262, 4.759, 18.956], [9.412, 2.38, 14.308], [7.142, 4.316, 18.87], [9.022, 4.45, 12.906], [7.801, 4.343, 14.528], [0.275, 5.679, 16.094], [0.299, 8.842, 16.878], [8.4, 2.909, 15.886], [7.48, 7.175, 15.269], [3.404, 2.323, 16.694], [9.022, 7.12, 20.071], [3.779, 1.687, 14.14], [3.881, 9.556, 18.806], [8.971, 4.328, 20.744]]}, "notes_on_the_results": {"known_limit": "Where our DFT code holds a lanthanide's 4f shell in the core, it uses pslibrary's PAW files with an added f projector. That projector was set by agreement with VASP, so a repeat in VASP isn't wholly independent. "}, "run_times": ["melt and quench of 2 cells with the learned potential PET-MAD, 64 runs (168 atoms): 2,195 to 6,364 s each on 4 vCPUs (AMD EPYC, Intel Xeon).", "r²SCAN relaxation in our DFT code, 128 runs (168 atoms): 156 to 834 s each on 16 vCPUs (AMD EPYC, Intel Xeon).", "HSE06 single point in our DFT code, 4 runs (168 atoms): 662 to 961 s each on 16 vCPUs (AMD EPYC)."]}